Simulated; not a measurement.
{"formula": "Zr2CoIr3Si4", "space_group": "P-4m2", "property": "band gap", "method": {"name": "HSE06, without phonons or spin–orbit coupling", "program": "dft", "known_error": "In our tests HSE06 closed several narrow gaps, of up to 0.3 eV, and an optical one of 0.75 eV. A zero can also be false where the real crystal has a lower symmetry."}, "notes": ["The remaining notes are on the crystal's structure and ground state.", "r²SCAN puts the magnetic metals Cr, Fe and Co too low in energy beside many of their compounds, so one that has been made can seem unstable, most of all where that element is among its competing phases."], "structure": {"cell": {"a": 3.882, "c": 10.109}, "sites": [["Zr", "2g", 0, 0.5, 0.2286], ["Co", "1a", 0, 0, 0], ["Ir", "1b", 0.5, 0.5, 0], ["Ir", "2g", 0, 0.5, 0.637], ["Si", "1c", 0.5, 0.5, 0.5], ["Si", "1d", 0, 0, 0.5], ["Si", "2g", 0, 0.5, 0.8685]], "relaxed_in": "r²SCAN", "starting_structure": "a calculated one from the Alexandria database"}, "values": {"band_gap_eV": 0.0, "band_gap_with_spin_orbit_eV": null}, "ground_state": {"method": "r²SCAN", "program": "dft", "energy_above_hull_meV_per_atom": 54, "band_gap_eV": 0.0, "band_gap_with_spin_orbit_eV": 0.0, "magnetic_order": "none"}, "notes_on_the_results": {"notes": ["HSE06 with spin–orbit coupling wasn't run, since so plain a metal would have no gap with it either."]}, "run_times": {"this_property": ["HSE06 single point with band energies (10 atoms, 147 k-points, bands at 6 k-points): 37 s on 16 vCPUs (AMD EPYC)."]}}